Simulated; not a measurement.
{"formula": "Pt7Cu", "space_group": "Fm-3m", "property": "dilute substitutional solute", "of": {"solute": "Al"}, "method": {"name": "r²SCAN supercell, relaxed in a fixed cell and corrected for its strain", "program": "dft", "known_error": "In pure non-magnetic metals, plain r²SCAN missed 22 measured heats of solution by 0.13 eV on average and up to 0.5, 32 changes of volume by 0.6 Å³ and up to 3.8, with transition metals' the worst, and 18 bindings with a vacancy by 0.07 eV and up to 0.2, and all three heats at saturation were 0.3 to 0.7 eV too high; no compound was checked."}, "notes": ["One atom of Al took the place of one of Cu or Pt in a supercell of 48 atoms that repeats every 9.6 Å, and the atoms were relaxed in the fixed cell. Each of three unlike sites was calculated.", "An element's sites are numbered in the order in which the structure lists them.", "The values leave out spin–orbit coupling."], "structure": {"cell": {"a": 7.806}, "sites": [["Pt", "4a", 0, 0, 0], ["Pt", "24d", 0, 0.25, 0.25], ["Cu", "4b", 0.5, 0.5, 0.5]], "relaxed_in": "r²SCAN", "starting_structure": "a measured one from the Crystallography Open Database"}, "values": {"replaces": "Cu", "heat_of_solution_from_its_element_eV": -2.96, "chemical_potential_of_the_replaced_atom_for_that_heat_from_its_element_eV": -0.66, "heat_of_solution_at_saturation_eV": 0.08, "change_of_volume_Å3_per_solute_atom": 1.3}, "ground_state": {"method": "r²SCAN", "program": "dft", "energy_above_hull_meV_per_atom": 0, "magnetic_order": "none"}, "notes_on_the_results": {"notes": ["Its heat of solution on Cu is −2.96 eV, counted from fcc Al (space group Fm-3m), so dissolving it gives off heat. That is for the growth of the host that favours the solute most, with a chemical potential, counted from the element at 0 K, of −0.66 eV for Cu, in equilibrium with elemental Pt. The heat would be −2.74 eV on Pt1 and −2.51 eV on Pt2, in the growth that favours each. So those differences needn't be site preferences. The Al prefers the site of Cu to that of Pt1 by 0.25 eV where the host is grown poorest in Cu, and the site of Cu to that of Pt1 by 0.06 eV where it is poorest in Pt. At saturation the heat on Cu is 0.08 eV, with chemical potentials, counted from the elements at 0 K, of −2.88 eV for Al and −0.50 eV for Cu, in equilibrium with solid Pt₃Al from the Materials Project and solid Pt₈Al from OQMD. That heat depends on how stable solid Pt₈Al really is, for which only a predicted structure was used. The higher the heat at saturation, the less dissolves.", "With the Al on Cu, relaxing moves the nearest atoms: 12 Pt by 0.01 Å inwards. The Al stays on the site, and as nearest neighbours has 12 Pt at 2.75 Å. By the cell's stress and the host's bulk modulus, each atom of Al would swell the crystal by 1.3 Å³, or 9% of a mean atom's volume. This state has no moments, and no run started with one on the solute.", "On Pt1 the Al would change the volume by −2.1 Å³, and has 12 Pt at 2.72 Å. On Pt2 it would change the volume by −1.7 Å³, and has 10 Pt at 2.70 to 2.73 Å and 2 Cu at 2.78 Å.", "No site between the atoms was calculated. Each cell was relaxed again after the Al had been pushed 0.3 Å off its place, so that no symmetry could hold it. That gained no more than 0.02 eV. A lower form may still have been missed. Zero-point motion and the entropy of vibrations are left out."]}, "run_times": {"this_property": ["Choice of a supercell: 3 s on 16 vCPUs (AMD EPYC).", "r²SCAN single point (8 atoms, 1,296 k-points): 54 s on 4 vCPUs (AMD EPYC).", "r²SCAN single point, 2 runs (8 atoms, 1,296 k-points): 42 s each on 4 vCPUs (AMD EPYC).", "r²SCAN single point, 6 runs (48 atoms): from 47 s (3×3×3 k-mesh, spin-polarised) to 1.8 min (6×6×6 k-mesh) on 16 vCPUs (AMD EPYC), summing to 7.7 min.", "r²SCAN relaxation in a fixed cell, 9 runs (48 atoms, 3×3×3 k-mesh): from 24 s (3 steps) to 83 s (5 steps) on 16 vCPUs (AMD EPYC), summing to 6.9 min.", "Together these used 4.1 vCPU-hours.", "Its runs, timed or not, include those on the perfect crystal, but not any shared ones behind its elements' energies and its competing phases."]}}